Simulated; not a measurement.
{"formula": "AcBeH5", "space_group": "R-3c", "property": "electric field gradients and quadrupole couplings", "method": {"name": "r²SCAN", "program": "dft", "known_error": "In our tests on 74 crystals, 83 quadrupole couplings of various elements lay typically 10% from the measured ones, and within 25% four times in five, though small ones can be far off."}, "notes": ["The gradients are for atoms at rest. Vzz is the tensor's principal value of largest size. A coupling is the size of eQVzz/h, for the isotope's tabulated quadrupole moment Q (Stone, IAEA, INDC(NDS)-0833, 2021). A site's number counts its element's sites in the structure's order.", "We haven't compared a gradient at Ac with measurement, so the known error doesn't cover it.", "Our tests had no ²H.", "The values leave out spin–orbit coupling.", "The remaining notes are on the crystal's structure and ground state.", "The gap in r²SCAN is typically 20 to 30% too narrow, by our tests."], "values": {"sites": {"Ac": {"Vzz_1e21_V_per_m2": -0.95, "asymmetry": 0.0}, "Be": {"Vzz_1e21_V_per_m2": 0.42, "asymmetry": 0.0, "Vzz_axis": "along c", "isotope": "9Be", "quadrupole_coupling_size_MHz": 0.533, "highest_NQR_line_MHz": 0.267}, "H1": {"Vzz_1e21_V_per_m2": 0.03, "asymmetry": 0.0, "isotope": "2H", "quadrupole_coupling_size_MHz": 0.002, "highest_NQR_line_MHz": 0.0015}, "H2": {"Vzz_1e21_V_per_m2": 0.72, "asymmetry": 0.76, "isotope": "2H", "quadrupole_coupling_size_MHz": 0.05, "highest_NQR_line_MHz": 0.047}}}, "structure": {"cell": {"a": 4.435, "c": 24.276}, "sites": [["Ac", "6b", 0, 0, 0], ["Be", "6a", 0, 0, 0.25], ["H", "12c", 0, 0, 0.1801], ["H", "18e", 0.3238, 0, 0.25]], "relaxed_in": "r²SCAN", "starting_structure": "a guess, made by putting other elements into another crystal's structure, and relaxing or resizing it with learned potentials"}, "ground_state": {"method": "r²SCAN", "program": "dft", "energy_above_hull_meV_per_atom": 0, "magnetic_order": "none"}, "run_times": {"this_property": ["r²SCAN single point with electric field gradients (14 atoms, 338 k-points): 11 s on 4 vCPUs (Intel Xeon)."]}}